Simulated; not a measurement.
{"formula": "Cr(O2)F2", "space_group": "C2/m", "property": "refractive index and optical absorption", "method": {"name": "r²SCAN+rVV10 by independent particles, moved to HSE06's gap, without excitons, local fields, phonons or spin–orbit coupling", "program": "dft", "known_error": "We have no test on magnets, and in our tests on 54 other crystals with direct gaps over 1.2 eV, it missed the refractive index measured below the gap by 3% on average."}, "notes": ["Local fields, which are strong in an O–O pair, would lower the index most along its bond, and can halve the birefringence.", "The onsets share the error of HSE06's gap. In our tests on 44 magnetic insulators of 3d metals, HSE06 missed the measured gap, mostly an edge of absorption, by 0.7 eV on average, and was usually too wide.", "The remaining notes are on the crystal's structure and ground state.", "Without a U, the gap in r²SCAN+rVV10 of a compound with moments on an open d shell can be several times too narrow.", "r²SCAN+rVV10 can choose the wrong magnetic order, or give one to a crystal that really has none."], "caution": "Some of these results are doubtful; see the notes after them.", "structure": {"cell": {"a": 9.611, "b": 2.944, "c": 4.541, "beta": 110.57}, "sites": [["Cr", "2a", 0, 0, 0], ["O", "4i", 0.057, 0, 0.4523], ["F", "4i", 0.3671, 0, 0.9688]], "relaxed_in": "r²SCAN+rVV10", "starting_structure": "a calculated one from the Alexandria database"}, "values": {"refractive_index_at_long_wavelengths": 1.85, "electronic_permittivity": 3.52, "refractive_index_at_589_nm": 1.95, "refractive_index_at_589_nm_by_polarisation": {"nearly perpendicular to the bc plane": 1.62, "along b": 1.7, "at 4° from c": 2.53}, "birefringence_at_long_wavelengths": 0.693, "birefringence_at_589_nm": 0.91, "abbe_number": null, "onset_of_direct_absorption_at_1_per_μm_eV": 3.2, "onset_above_band_gap_eV": 0.47, "onset_of_direct_absorption_at_10_per_μm_eV": 3.26, "direct_absorption_at_589_nm_per_μm": 0, "efficiency_of_an_ideal_solar_cell_0.5_μm_thick_by_direct_absorption_percent": 3.4}, "ground_state": {"method": "r²SCAN+rVV10", "program": "dft", "energy_above_hull_meV_per_atom": 207, "magnetic_order": "antiferromagnetic"}, "notes_on_the_results": {"notes": ["Every transition is moved up by 1.70 eV, which makes the least direct gap 2.75 eV, as in HSE06. That is also its band gap, to within 0.02 eV.", "The transition across r²SCAN+rVV10's least direct gap is forbidden or nearly so: its Kane energy 2|p|²/m is under 0.01 eV. The first transition at that point whose mean Kane energy is 1 eV or more lies 2.00 eV higher.", "Direct absorption that is under 1 per μm, but can still matter in a thick piece, begins at the least direct gap of 2.75 eV.", "Some polarisation reaches 1 per μm at 3.18 eV, and at 5.39 eV all of them do, a spread of 2.20 eV. The first polarisation lies at 9° from c and the last along b, 89° apart.", "The mean index rises by 0.1024 from 656 to 486 nm, for an Abbe number of 9.3, which doesn't count, since the crystal absorbs at or near those wavelengths.", "The mean indices, the absorption, its onsets and the efficiency are from n and k averaged over the three principal polarisations, whose permittivities are the eigenvalues of the complex tensor. The electronic permittivity is the mean of those eigenvalues in the static limit, and so needn't be the mean index squared.", "Sunlight (AM1.5G) offers 3.7 mA/cm² above the band gap of 2.73 eV, of which a film 500 nm thick on a mirror, with no reflection at its front, absorbs 1.5. With only the radiative loss of a perfect absorber with that gap, a film's efficiency would be 3.4%. That is as uncertain as the absorption near the edge.", "The shift exceeds the gap that it corrects, so the strength of the absorption near the edge is uncertain. Where that absorption is strong, the index is uncertain too, even at long wavelengths. In a magnet one shift for all transitions is crude, and those within an ion's own shell, which colour many such crystals, are missing. Local fields would lower the index and the absorption most for light polarised perpendicular to its layers. In our tests on four layered semiconductors, that index less the one within the layers was 0.2 to 0.6 too high, so a large birefringence may be half the real one, and a small one many times too small or of the wrong sign.", "The remaining notes are on the crystal's structure and ground state.", "The crystal's relaxation began in space group P-1 with 5 atoms in the primitive cell, and ended within 0.03 Å of the higher symmetry of space group C2/m.", "Another structure of this formula, a measured one (COD 4339750) in space group P2_1/c, lies 92 meV per atom below the crystal."]}, "run_times": {"this_property": ["HSE06 single point with band energies (10 atoms, 60 k-points, bands at 4 k-points, spin-polarised): 35 s on 16 vCPUs (Intel Xeon).", "PBEsol+U single point (10 atoms, 24 k-points, spin-polarised): 7 s on 4 vCPUs (Intel Xeon).", "PBEsol+U single point (10 atoms, 24 k-points, spin-polarised): 11 s on 16 vCPUs (Intel Xeon).", "HSE06 single point with band energies, 2 runs (10 atoms, 60 k-points, bands at 4 k-points, spin-polarised): 2.9 to 3.2 min each on 16 vCPUs (Intel Xeon).", "PBEsol+U search for the lowest filling of the orbitals (10 atoms, 24 k-points, spin-polarised, light settings): 17 s on 4 vCPUs (Intel Xeon).", "r²SCAN+rVV10 single point with independent-particle optics, 2 runs (10 atoms, 300 k-points, spin-polarised): 2.5 min (1 k-point for the optics, 24 empty bands) and 1.9 h (38 empty bands, k·p interpolation between the k-points) on 4 vCPUs (Intel Xeon).", "Together these used 9.7 vCPU-hours."]}}